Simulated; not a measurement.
{"formula": "NiAsS", "space_group": "P2_1/c", "property": "Bader charges", "method": {"name": "r²SCAN, with Bader's analysis of the density", "program": "our DFT code", "known_error": "In our tests on over 100 crystals, our DFT code's and VASP's mean charges of an element differed by 0.01 e in the median, and by about 0.3 e at most, in perchlorates, where our DFT code's match a calculation with all the electrons."}, "notes": ["A Bader charge is not an oxidation state: in a salt it's usually smaller, and in an alloy it also counts how the atoms share the space.", "Our own script averages the atoms' charges, and gives any maximum of the density on a bond between two like atoms of a non-metal or metalloid to those atoms.", "Electrons between the atoms, as in an electride, count as an atom's unless the density has a maximum there."], "caution": "The crystal's structure or ground state is in some doubt; see the notes after the results.", "structure": {"cell": {"a": 5.848, "b": 5.664, "c": 5.888, "beta": 104.41}, "sites": [["Ni", "4e", 0.2401, 0.0058, 0.2417], ["As", "4e", 0.3534, 0.6228, 0.1438], ["S", "4e", 0.1507, 0.1205, 0.8429]], "relaxed_in": "r²SCAN", "starting_structure": "a calculated one from the Alexandria database"}, "values": {"mean_charges_e": {"Ni": 0.4, "As": 0.22, "S": -0.61}, "mean_basin_volumes_Å3": {"Ni": 10.8, "As": 17.8, "S": 18.6}}, "ground_state": {"method": "r²SCAN", "program": "our DFT code", "energy_above_hull_meV_per_atom": 9, "magnetic_order": "antiferromagnetic", "kind_of_order_is_decided_in_this_method": false}, "notes_on_the_results": {"notes": ["The remaining notes are on the crystal's structure and ground state.", "The crystal lies 9 meV per atom above another structure of this formula, a measured one (COD 9012258) in space group P2_13.", "The magnetic order is undecided, since the lowest states are too close to rank with confidence. DFT often gives a metal weak moments that the real one lacks, so this one's may not be real."]}, "run_times": {"this_property": ["Our DFT code, r²SCAN single point with Bader charges (12 atoms, 490 k-points, spin-polarised): 3.0 min on 16 vCPUs (Intel Xeon)."]}}